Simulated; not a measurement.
{"formula": "Zr3Co8Al", "space_group": "R3m", "property": "magnetic moments under pressure", "method": {"name": "r²SCAN, from cells of slightly less and more volume with the shape and atoms relaxed, at 0 K", "program": "dft", "known_error": "In our tests of r²SCAN on three strongly magnetic metals, the net moment's fall with pressure was within 12% of the measured one in two of them, but three times too small in YFe₂, and in 29 crystals whose d ln m/d ln V was 1 or more, another meta-GGA found no magnetic order in half, and typically differed by a factor of two in the rest."}, "notes": ["The remaining notes are on the crystal's structure and ground state.", "r²SCAN puts the magnetic metals Cr, Fe and Co too low in energy beside many of their compounds, so one that has been made can seem unstable, most of all where that element is among its competing phases.", "r²SCAN can give a metal moments that are too large, or that the real one lacks, and can choose the wrong order."], "values": {"log_moment_slope_with_log_volume": 1.82, "hydrostatic_bulk_modulus_GPa": 164}, "structure": {"cell": {"a": 4.852, "c": 23.8}, "sites": [["Zr", "3a", 0, 0, 0], ["Zr", "3a", 0, 0, 0.1272], ["Zr", "3a", 0, 0, 0.5087], ["Co", "3a", 0, 0, 0.3163], ["Co", "3a", 0, 0, 0.8163], ["Co", "9b", 0.1658, 0.8342, 0.9], ["Co", "9b", 0.167, 0.833, 0.3987], ["Al", "3a", 0, 0, 0.6314]], "relaxed_in": "r²SCAN", "starting_structure": "a calculated one from the Materials Project"}, "ground_state": {"method": "r²SCAN", "program": "dft", "energy_above_hull_meV_per_atom": 65, "magnetic_order": "ferromagnetic"}, "notes_on_the_results": {"notes": ["With 2% less and more volume (steps of 0.02 in ln V), and the shape and atoms relaxed, in the same magnetic order, the pressure changes by +3.42 and −3.14 GPa, which is a bulk modulus of 164 GPa. Each 1% of volume changes a by 0.33% and c by 0.34%.", "The integral of the spin density's size, which is 1.18 μB per atom, changes by −3.69% when squeezed and by +3.58% when stretched, so d ln m/d ln V is 1.82. The net moment changes by −0.272 and +0.252 μB per formula unit."]}, "run_times": {"this_property": ["r²SCAN relaxation in a fixed cell, 5 runs (12 atoms, 500 k-points, spin-polarised): from 65 s (2 steps) to 77 s (3 steps) on 16 vCPUs (Intel Xeon), summing to 5.9 min."]}}